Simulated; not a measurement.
{"formula": "NiRhTaO6", "space_group": "P4_2nm", "property": "phonon spectrum", "method": {"name": "harmonic phonons by finite displacements in r²SCAN+U", "program": "The DFT code for the forces and phonopy 4.13 for the interpolation, with our own scripts for the force constants and sums", "known_error": "In our tests of r²SCAN on magnetic insulators, mostly with a U, the highest optical frequency at Γ, without any longitudinal shift, was typically 1% from the measured one and at worst 35% (17 crystals), and the entropy, which lacks the spins' part, up to 22% too low (4)."}, "notes": ["The force constants are from frozen waves at 6 distinct wavevectors, on a superlattice that is at least 9 Å across.", "The LO–TO splitting is from Born charges and ε∞ found by perturbation theory with PBEsol+U, on the crystal as relaxed in PBEsol+U, with a U of 6.2 eV on Ni and 3.5 eV on Rh, so the longitudinal modes and the highest frequency are less sure than the rest.", "On a superlattice under 10 Å across the displacements may be off by 5% or more, since it has few of the long waves on which they rest.", "The sums over the modes are given whether or not the crystal survives to each temperature, and leave out anharmonicity, thermal expansion and the spins' part.", "An instability between the calculated wavevectors could be missed, as could a weak one to a uniform strain.", "The Debye temperature is that of a Debye spectrum with the same mean frequency, and can lie far from the usual one, which rests on the sound waves.", "The dispersion's lines are in the reciprocal axes of the conventional cell, and run from Γ up to the wave that doubles the primitive cell. A point with * is interpolated, which is least sure for the lowest branches, and can make a real mode imaginary. At ζ = 0 the longitudinal modes have their shift for that direction. On a superlattice under 10 Å across, a low mode with * can be off by half or more, as one was in our test of HfVGe.", "The values leave out spin–orbit coupling.", "The remaining notes are on the crystal's structure and ground state.", "The magnetic orders were compared without spin–orbit coupling, which is strong on Rh, and can change which is lowest.", "r²SCAN+U can choose the wrong magnetic order, or give one to a crystal that really has none."], "caution": "The crystal's structure or ground state is in some doubt; see the notes after the results.", "structure": {"cell": {"a": 4.615, "c": 9.118}, "sites": [["Ni", "2a", 0, 0, 0], ["Rh", "2a", 0, 0, 0.3345], ["Ta", "2a", 0, 0, 0.6662], ["O", "4c", 0.1942, 0.1942, 0.5011], ["O", "4c", 0.1971, 0.1971, 0.1715], ["O", "4c", 0.207, 0.207, 0.8279]], "relaxed_in": "r²SCAN+U (U = 2.4 eV on Ni)", "starting_structure": "a calculated one from the Alexandria database"}, "values": {"has_imaginary_modes": false, "highest_frequency_cm-1": 819, "optical_frequencies_at_gamma_cm-1": [67, 67, 123, 133, 163, 163, 166, 178, 178, 202, 209, 229, 229, 254, 254, 266, 270, 282, 293, 293, 319, 319, 327, 327, 339, 395, 409, 426, 426, 426, 444, 444, 461, 465, 465, 473, 493, 539, 544, 544, 583, 583, 583, 620, 620, 629, 629, 631, 660, 811, 819], "frequencies_at_zone_boundary_cm-1": {"M": [50, 50, 77, 77, 100, 100, 148, 148, 173, 173, 209, 209, 223, 223, 237, 237, 269, 269, 276, 276, 278, 278, 308, 308, 315, 315, 342, 342, 371, 371, 415, 415, 442, 442, 455, 455, 463, 463, 484, 484, 520, 520, 544, 544, 570, 570, 633, 633, 635, 635, 707, 707, 801, 801], "Z": [51, 51, 64, 64, 117, 117, 137, 137, 160, 160, 185, 185, 186, 186, 232, 232, 259, 259, 278, 278, 288, 288, 311, 311, 312, 312, 333, 333, 403, 403, 428, 428, 454, 454, 461, 461, 471, 471, 496, 496, 540, 540, 579, 579, 587, 587, 617, 617, 632, 632, 661, 661, 816, 816], "X": [52, 52, 114, 114, 132, 132, 148, 148, 161, 161, 186, 186, 213, 213, 236, 236, 265, 265, 267, 267, 284, 284, 308, 308, 320, 320, 334, 334, 391, 391, 399, 399, 443, 443, 445, 445, 467, 467, 512, 512, 532, 532, 556, 556, 604, 604, 621, 621, 641, 641, 689, 689, 805, 805], "A": [52, 52, 83, 83, 109, 135, 135, 140, 186, 192, 192, 196, 216, 216, 240, 240, 250, 250, 259, 267, 285, 288, 297, 313, 314, 317, 352, 352, 381, 381, 407, 443, 443, 444, 450, 450, 450, 474, 488, 488, 511, 524, 539, 539, 568, 568, 622, 636, 636, 644, 705, 708, 796, 805], "R": [57, 57, 114, 114, 129, 129, 151, 151, 169, 169, 195, 195, 210, 210, 226, 226, 242, 242, 267, 267, 294, 294, 308, 308, 320, 320, 342, 342, 389, 389, 401, 401, 436, 436, 451, 451, 484, 484, 506, 506, 536, 536, 550, 550, 594, 594, 622, 622, 641, 641, 691, 691, 805, 805]}, "dispersion_cm-1": {"(ζ, 0, 0)": {"ζ = 0": [0, 0, 0, 67, 72, 123, 133, 163, 166, 167, 178, 197, 202, 209, 229, 229, 254, 260, 266, 270, 282, 293, 297, 319, 319, 327, 339, 364, 395, 409, 426, 426, 427, 444, 444, 461, 465, 469, 473, 493, 539, 544, 566, 583, 583, 620, 620, 628, 629, 631, 658, 660, 811, 819], "ζ = 1/4*": [49, 73, 88, 89, 102, 114, 135, 151, 155, 161, 190, 191, 196, 230, 232, 241, 253, 260, 265, 274, 283, 288, 297, 309, 320, 322, 334, 359, 389, 405, 408, 412, 436, 445, 450, 453, 461, 464, 490, 509, 532, 537, 562, 564, 588, 618, 618, 625, 631, 644, 672, 681, 806, 813], "ζ = 1/2": [52, 52, 114, 114, 132, 132, 148, 148, 161, 161, 186, 186, 213, 213, 236, 236, 265, 265, 267, 267, 284, 284, 308, 308, 320, 320, 334, 334, 391, 391, 399, 399, 443, 443, 445, 445, 467, 467, 512, 512, 532, 532, 556, 556, 604, 604, 621, 621, 641, 641, 689, 689, 805, 805]}, "(ζ, ζ, 0)": {"ζ = 0": [0, 0, 0, 67, 72, 123, 133, 163, 166, 167, 178, 197, 202, 209, 229, 229, 254, 260, 266, 270, 282, 293, 297, 319, 319, 327, 339, 364, 395, 409, 426, 426, 427, 444, 444, 461, 465, 469, 473, 493, 539, 544, 566, 583, 583, 620, 620, 628, 629, 631, 658, 660, 811, 819], "ζ = 1/4*": [51, 61, 68, 88, 120, 134, 143, 161, 171, 173, 183, 197, 206, 213, 218, 242, 255, 266, 268, 274, 283, 289, 297, 310, 317, 319, 329, 371, 376, 392, 398, 421, 439, 445, 449, 450, 457, 475, 493, 500, 532, 535, 547, 575, 579, 592, 609, 630, 632, 635, 680, 713, 804, 809], "ζ = 1/2": [50, 50, 77, 77, 100, 100, 148, 148, 173, 173, 209, 209, 223, 223, 237, 237, 269, 269, 276, 276, 278, 278, 308, 308, 315, 315, 342, 342, 371, 371, 415, 415, 442, 442, 455, 455, 463, 463, 484, 484, 520, 520, 544, 544, 570, 570, 633, 633, 635, 635, 707, 707, 801, 801]}, "(0, 0, ζ)": {"ζ = 0": [0, 0, 0, 67, 67, 123, 133, 163, 163, 178, 178, 202, 207, 209, 229, 229, 254, 254, 266, 270, 284, 293, 293, 319, 319, 327, 327, 339, 395, 409, 426, 426, 444, 444, 461, 465, 465, 467, 493, 510, 544, 544, 581, 583, 583, 583, 620, 620, 629, 629, 656, 660, 814, 819], "ζ = 1/4*": [32, 32, 63, 67, 67, 134, 136, 149, 149, 184, 184, 189, 191, 200, 230, 230, 256, 256, 271, 283, 285, 291, 291, 314, 314, 330, 330, 331, 398, 408, 427, 427, 448, 448, 464, 464, 466, 469, 493, 505, 542, 542, 581, 581, 584, 585, 618, 619, 630, 630, 658, 661, 814, 818], "ζ = 1/2": [51, 51, 64, 64, 117, 117, 137, 137, 160, 160, 185, 185, 186, 186, 232, 232, 259, 259, 278, 278, 288, 288, 311, 311, 312, 312, 333, 333, 403, 403, 428, 428, 454, 454, 461, 461, 471, 471, 496, 496, 540, 540, 579, 579, 587, 587, 617, 617, 632, 632, 661, 661, 816, 816]}}, "density_of_states": {"bin_width_cm-1": 50, "percent_of_modes": [0, 6, 7, 9, 7, 11, 9, 5, 8, 9, 6, 6, 8, 2, 1, 0, 4]}, "mean_frequency_cm-1": 374, "mean_frequency_by_element_cm-1": {"Ni": 233, "Rh": 271, "Ta": 135, "O": 454}, "debye_temperature_of_the_mean_frequency_K": 717, "widest_gap_cm-1": 81, "branch_groups": [{"branches": 52, "range_cm-1": [0, 715], "kinetic_energy_percent": {"O": 65, "Ni": 12, "Rh": 11, "Ta": 12}}, {"branches": 2, "range_cm-1": [796, 819], "kinetic_energy_percent": {"O": 98}}], "zero_point_energy_meV_per_atom": 69.5, "vibrational_free_energy_meV_per_atom": {"50 K": 69, "100 K": 68, "200 K": 60, "298 K": 45, "600 K": -37, "1000 K": -201}, "vibrational_entropy_J_per_K_mol_atoms": {"50 K": 1.1, "100 K": 4.2, "200 K": 11.5, "298 K": 18.2, "600 K": 33.0, "1000 K": 45.1}, "isochoric_heat_capacity_J_per_K_mol_atoms": {"50 K": 2.4, "100 K": 6.9, "200 K": 14.5, "298 K": 18.7, "600 K": 23.0, "1000 K": 24.2}, "isochoric_specific_heat_at_298_K_J_per_g_K": 0.384, "mean_on_site_force_constant_N_per_m": {"Ni": 210, "Rh": 586, "Ta": 292, "O": 222}, "rms_displacement_along_one_axis_at_298_K_Å": {"Ni": 0.063, "Rh": 0.057, "Ta": 0.071, "O": 0.074}, "rms_displacement_along_one_axis_at_0_K_Å": {"Ni": 0.038, "Rh": 0.03, "Ta": 0.031, "O": 0.053}, "rms_displacement_by_axis_at_298_K_Å": {"Ni": {"c": 0.058, "perpendicular to c": 0.065}, "Rh": {"c": 0.053, "perpendicular to c": 0.059}, "Ta": {"c": 0.077, "perpendicular to c": 0.067}, "O": {"c": 0.068, "perpendicular to c": 0.076}}}, "ground_state": {"method": "r²SCAN+U", "program": "dft", "energy_above_hull_meV_per_atom": 77, "magnetic_order": "antiferromagnetic"}, "notes_on_the_results": {"notes": ["The optical frequencies at Γ are without the shift of the longitudinal modes, which takes none above the highest.", "The zone's boundary is listed only where a wave doubles the cell. The softest mode there has 77% of its kinetic energy on Ta and 15% on Rh, and moves the atoms mostly perpendicular to c. Ta moves furthest.", "The forces are those of its calculated antiferromagnetic order at 0 K.", "The remaining notes are on the crystal's structure and ground state.", "The crystal has moments on Rh, which has no U, and in our tests on such compounds the gap in r²SCAN+U was typically a third of HSE06's."]}, "run_times": {"this_property": ["r²SCAN+U single point, 65 runs (spin-polarised): from 45 s (36 atoms, 256 k-points) to 11 min (72 atoms, 128 k-points) on 16 vCPUs, summing to 4.7 h.", "r²SCAN+U single point, 9 runs (72 atoms, 128 k-points, spin-polarised): 2.1 to 5.4 min each on 32 vCPUs (AMD EPYC), summing to 34 min.", "PBEsol+U single point, 6 runs (36 atoms, 32 k-points, spin-polarised): 25 to 49 s each on 4 vCPUs (AMD EPYC), summing to 3.6 min.", "PBEsol+U single point, 2 runs (36 atoms, spin-polarised): 21 s (128 k-points) and 22 s (100 k-points) on 16 vCPUs (AMD EPYC).", "PBEsol+U search for the lowest filling of the orbitals (36 atoms, 9 k-points, spin-polarised, light settings): 60 s on 4 vCPUs (AMD EPYC).", "PBEsol+U relaxation (36 atoms, 75 k-points, spin-polarised, 8 steps): 37 s on 16 vCPUs (AMD EPYC).", "PBEsol+U single point with band energies, 2 runs (36 atoms, 100 k-points, spin-polarised): 42 s (bands at 9 k-points) and 43 s (bands at 39 k-points) on 16 vCPUs.", "PBEsol+U DFPT permittivity and Born charges with their ground state (36 atoms, 100 k-points, further k-points of its own for the field's response, spin-polarised): 79 s on 16 vCPUs (AMD EPYC).", "phonopy, phonon spectrum and thermal properties from given force constants (18 atoms): 4 s on 4 vCPUs (AMD EPYC).", "phonopy, phonon density of states from given force constants (18 atoms): 2 s on 4 vCPUs (AMD EPYC).", "phonopy, phonon dispersion from given force constants (18 atoms): 2 s on 4 vCPUs (AMD EPYC).", "Together these used 95 vCPU-hours."]}}